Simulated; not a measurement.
{"formula": "Sr4P2O", "space_group": "I4/mmm", "property": "band gap under pressure", "method": {"name": "r²SCAN+rVV10, from cells of slightly less and more volume with the shape and atoms relaxed, at 0 K", "program": "dft", "known_error": "In our tests of r²SCAN on nine mostly stiff crystals without moments, the gap's dE/d ln V was on average 1.0 eV from the measured one and its dE/dP 7 meV per GPa, though a soft crystal's error per GPa can be many times that."}, "notes": ["The remaining notes are on the crystal's structure and ground state.", "The gap in r²SCAN+rVV10 is typically 20 to 30% too narrow, by our tests."], "values": {"gap_slope_with_pressure_meV_per_GPa": -24.6, "gap_slope_with_log_volume_eV": 1.38, "least_direct_gap_slope_with_log_volume_eV": 1.4, "hydrostatic_bulk_modulus_GPa": 56.2}, "structure": {"cell": {"a": 4.785, "c": 15.935}, "sites": [["Sr", "4c", 0, 0.5, 0], ["Sr", "4e", 0, 0, 0.1748], ["P", "4e", 0, 0, 0.3648], ["O", "2a", 0, 0, 0]], "relaxed_in": "r²SCAN+rVV10", "starting_structure": "a calculated one from the Materials Project"}, "ground_state": {"method": "r²SCAN+rVV10", "program": "dft", "energy_above_hull_meV_per_atom": 0, "band_gap_eV": 1.52, "magnetic_order": "none"}, "notes_on_the_results": {"notes": ["With 2% less and more volume (steps of 0.02 in ln V), and the shape and atoms relaxed, the pressure changes by +1.17 and −1.08 GPa, which is a bulk modulus of 56.2 GPa. Each 1% of volume changes a by 0.32% and c by 0.35%.", "The r²SCAN+rVV10 gap changes by −29 meV when squeezed and by +27 meV when stretched, so dE/d ln V is 1.38 eV and dE/dP is −24.6 meV per GPa.", "The least direct gap changes by −29 meV when squeezed and by +27 meV when stretched, so its dE/d ln V is 1.40 eV and its dE/dP is −24.9 meV per GPa."]}, "run_times": {"this_property": ["r²SCAN+rVV10 relaxation in a fixed cell, 5 runs (7 atoms, 243 k-points): from 7 s (1 step) to 18 s (4 steps) on 16 vCPUs (AMD EPYC), summing to 51 s.", "r²SCAN+rVV10 single point with band energies, 3 runs (7 atoms, 75 k-points, bands at 30 k-points): 6 s each on 4 vCPUs (AMD EPYC), summing to 18 s.", "Together these used 15 vCPU-minutes."]}}